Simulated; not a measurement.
{"formula": "Cd2SeS", "space_group": "P3m1", "property": "large polarons", "method": {"name": "r²SCAN+rVV10, by Fröhlich's model and Feynman's solution of it, from the band masses, the Born charges and the vibrations at Γ, with the response to a field in r²SCAN", "program": "dft", "known_error": "In our tests on six simple semiconductors and halides, the electrons' coupling lay within 20% of the value that follows from measurements in five (listed by Devreese, arXiv:cond-mat/0004497) and was half of it in CuCl (whose measured phonon we took from memory), and holes, edges of d or f bands and compounds of Pb, Bi or Po weren't tested."}, "notes": ["Spin–orbit coupling is left out. Where the edge is made of the p, d or f levels of Se, it can change a mass severalfold, and the other values change with the mass.", "Masses are in electron masses, at the polar phonons' energy from each band edge, and α is the Fröhlich coupling. The model leaves out short-range forces, which can trap a carrier whatever its α.", "The remaining notes are on the crystal's structure and ground state.", "The gap in r²SCAN+rVV10 is typically 20 to 30% too narrow, by our tests."], "caution": "Some of these results are doubtful; see the notes after them.", "structure": {"cell": {"a": 4.228, "c": 6.894}, "sites": [["Cd", "1a", 0, 0, 0], ["Cd", "1b", "1/3", "2/3", 0.4784], ["Se", "1a", 0, 0, 0.6159], ["S", "1b", "1/3", "2/3", 0.1107]], "relaxed_in": "r²SCAN+rVV10", "starting_structure": "a calculated one from the Materials Project"}, "values": {"electron_frohlich_coupling": 0.459, "electron_polaron_binding_meV": 14, "electron_polaron_mass_m_e": 0.14, "hole_frohlich_coupling": 1.13, "hole_polaron_binding_meV": 36, "hole_polaron_mass_m_e": 1.2, "mean_longitudinal_polar_phonon_meV": 31}, "ground_state": {"method": "r²SCAN+rVV10", "program": "dft", "energy_above_hull_meV_per_atom": 7, "magnetic_order": "none"}, "notes_on_the_results": {"notes": ["ε∞ is 5.88 and ε₀ is 9.22, and 1/ε∞ − 1/ε₀, as a mean over directions, is 0.0615. The longitudinal polar modes that screen most lie between 24 and 36 meV.", "Electrons, at Γ: the conductivity mass is 0.13, and α uses ⟨√m⟩² = 0.13. Summed over the polar modes, α is 0.46, and with a mean phonon of 31 meV the length √(ħ/2mω) is 31.2 Å. The polaron is bound by 14.3 meV, and its mass is 0.14.", "Holes, at Γ: the conductivity mass is 0.90, and α uses ⟨√m⟩² = 0.76, over 2 bands. Summed over the polar modes, α is 1.13, and with a mean phonon of 31 meV the length √(ħ/2mω) is 12.7 Å. The polaron is bound by 35.5 meV, and its mass is 1.2. With the band's anisotropy, the coupling is taken to add to the polaron's mass as α = 1.37 would in a round band. By direction and band, the masses run from about 0.13 to 2.0 or more, so one mass stands for them only roughly.", "With so narrow a calculated gap, ε∞ and a light band's mass can be far off, and the polarons' values with them."]}, "run_times": {"this_property": ["r²SCAN+rVV10 finite-difference Γ-point phonons with their ground state (4 atoms, 243 k-points): 59 s on 16 vCPUs (Intel Xeon).", "r²SCAN DFPT permittivity and Born charges with their ground state (4 atoms, 243 k-points, 864-point k-mesh for the field's response in a reduced basis): 3.0 min on 4 vCPUs (AMD EPYC).", "r²SCAN+rVV10 single point with band energies (4 atoms, 144 k-points, bands at 56 k-points): 8 s on 4 vCPUs (AMD EPYC).", "Together these used 28 vCPU-minutes."]}}